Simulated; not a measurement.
{"material": "amorphous Hf₇₈La₂₂ oxynitride with 44% N", "family": "amorphous high-κ oxides", "design": {"base": "Hf", "second": "La", "second_percent": 22, "third": null, "third_percent": 0, "fourth": null, "fourth_percent": 0, "nitrogen": 44}, "nominal_atomic_percent": {"Hf": 30.6, "La": 8.63, "N": 26.74, "O": 34.03}, "method": "The learned potential PET-MAD-S 1.6 cooled 6 melts of about 100 atoms (starting temperature 4100 to 4500 K) at 91 to 99 K/ps, with its pressure corrected to DFT's, to 45% of their starting temperature, and then to 300 K in a few ps. r²SCAN+rVV10 then relaxed each glass's atoms and volume at 0 K. Springs kept the hot anions from pairing. So fast a quench leaves more disorder than a real glass has, and the composition may really crystallise or unmix. VASP then calculated the cells in r²SCAN+rVV10 at one k-point, without spin. A cell counts as relaxed if no force is over 0.15 eV/Å. A learned potential proposes how the ions follow a strain or a field, and directions in which it slides are pinned. That can leave one cell's modulus a fifth too high. The moduli are Voigt's averages, an upper bound. Neighbours are counted within 1.32 times the cation's usual distance to its three nearest anions, and their means are over the cations. The mean bond length averages each kind of bond's median. The formation energy is from the elements' crystals and molecules, whose runs had their own cutoff and k-meshes, with no correction. The electrons' responses are plain r²SCAN's. The spectrum is of independent electrons on a finer mesh, with the empty bands raised by HSE06's shift. Tauc's line is fitted where α is 30,000 to 200,000 per cm, and no gap is given where it ends well below the cells' lowest transitions. The index is at 633 nm, from ε∞ in a finite field, with that spectrum's dispersion.", "check_against_measurements": {"summary": "Against measurements on dense films and bulk glasses of oxides and oxynitrides, this method's mean error, and its root-mean-square error in a change, were: density 1% low and 5% (45 cases); Young's modulus 18% low and 21% (29 cases); index 1% high and 3% (34 cases); dielectric constant κ 3% low and 37% (76 cases); Tauc gap 13% low and 23% (31 cases, and 1 with no value). Over amorphous materials of all sorts, they were 1% high and 2% for 50 bond lengths, and 1% high and 13% for 53 coordination numbers. No formation energy or thermal conductivity was compared.", "properties": {"density": {"bar": "met", "least_change_taken_as_resolved": "12%"}, "Young's modulus": {"bar": "missed, with an error in a change of 21% (23% among films), against a bar of 11% and 64% for predicting no change", "least_change_taken_as_resolved": "26%"}, "refractive index": {"bar": "missed, with an error in a change of 4.1% among films, against a bar of 3.5% and 19% for predicting no change", "least_change_taken_as_resolved": "7%"}, "dielectric constant κ": {"bar": "missed, with an error in a change of 37% (45% among films), against a bar of 15% and 90% for predicting no change", "least_change_taken_as_resolved": "57%"}, "Tauc gap": {"bar": "missed, with an error in a change of 23%, against a bar of 9% and 39% for predicting no change", "least_change_taken_as_resolved": "26%"}, "mean bond length": {"bar": "missed, with an error in a change of 2.7% among films, against a bar of 2% and 22% for predicting no change", "least_change_taken_as_resolved": "4%"}, "mean coordination number": {"bar": "missed, with an error in a change of 13% (15% among films), against a bar of 10% and 69% for predicting no change", "least_change_taken_as_resolved": "17%"}}}, "density_g_per_cm3": {"mean": 8.893, "standard_error": 0.105, "cells": 6}, "youngs_modulus_gpa": {"mean": 131.108, "standard_error": 6.33, "cells": 6}, "refractive_index": {"mean": 2.385, "standard_error": 0.023, "cells": 4}, "static_dielectric_constant": {"mean": 23.63, "standard_error": 1.337, "cells": 4}, "tauc_gap_ev": {"mean": 3.379, "standard_error": 0.042, "cells": 4}, "mean_coordination": {"mean": 5.928, "standard_error": 0.075, "cells": 6}, "mean_bond_length_angstrom": {"mean": 2.23, "standard_error": 0.009, "cells": 6}, "formation_energy_ev_per_atom": {"mean": -2.812, "standard_error": 0.011, "cells": 6}, "reuss_lower_bound_on_youngs_modulus_gpa": 120.651, "neighbours": {"Hf": {"N": {"number": 2.847, "median_distance_angstrom": 2.122}, "O": {"number": 2.781, "median_distance_angstrom": 2.116}}, "La": {"N": {"number": 2.577, "median_distance_angstrom": 2.619}, "O": {"number": 4.404, "median_distance_angstrom": 2.501}}, "N": {"Hf": {"number": 3.256, "median_distance_angstrom": 2.122}, "La": {"number": 0.838, "median_distance_angstrom": 2.619}}, "O": {"Hf": {"number": 2.495, "median_distance_angstrom": 2.116}, "La": {"number": 1.123, "median_distance_angstrom": 2.501}}}, "spectrum": {"note": "Near and below the gap it includes the defect states that so fast a quench leaves.", "photon_energy_ev": [2.4, 2.9, 3.4, 3.9, 4.4, 4.9, 5.4, 5.9, 6.4], "epsilon_2": [0.0, 0.0, 0.034, 0.599, 1.861, 3.271, 4.376, 5.134, 5.553]}, "notes_on_the_results": {"remarks": ["HSE06's highest filled and lowest empty levels at Γ, which may be a defect's, lie 3.24, 3.39, 3.61, 3.32 eV apart in the cells. It puts the six levels on each side of the gap 0.80 eV further apart, on average, than r²SCAN does.", "Tauc's line is fitted to the cells' mean r²SCAN spectrum of independent electrons, raised by that much, where α is 30,000 to 200,000 cm⁻¹. α first reaches 10,000 cm⁻¹ at 3.60 eV and 100,000 cm⁻¹ at 4.25 eV.", "The cells' own indices are 2.382, 2.425, 2.410, 2.321, and those cells' mean density is 8.891 g/cm³."]}, "run_times": ["melt and quench on the learned potential PET-MAD-S 1.6 (with VASP's single points, to correct its pressure), 6 runs (97 to 102 atoms): 5,742 to 6,956 s each on 4 vCPUs (AMD EPYC).", "r²SCAN+rVV10 relaxation in VASP, 6 runs (97 to 102 atoms): 597 to 1,712 s each on 16 vCPUs (AMD EPYC, Intel Xeon).", "r²SCAN response to a field in VASP, 4 runs (97 to 102 atoms): 1,560 to 3,828 s each on 16 vCPUs (AMD EPYC, Intel Xeon).", "r²SCAN response to a field in VASP (again, by damped steps, as the Born charges had missed their sum rule), 2 runs (99 to 102 atoms): 4,173 to 4,645 s each on 16 vCPUs (AMD EPYC).", "r²SCAN+rVV10 force constants in VASP, 4 runs (97 to 102 atoms): 956 to 1,288 s each on 16 vCPUs (AMD EPYC, Intel Xeon).", "r²SCAN+rVV10 elastic constants in VASP, 6 runs (97 to 102 atoms): 1,388 to 2,370 s each on 16 vCPUs (AMD EPYC, Intel Xeon).", "HSE06 levels in VASP, 4 runs (97 to 102 atoms): 343 to 419 s each on 16 vCPUs (AMD EPYC, Intel Xeon).", "r²SCAN optical spectrum in VASP, 4 runs (97 to 102 atoms): 652 to 1,138 s each on 16 vCPUs (AMD EPYC, Intel Xeon)."]}